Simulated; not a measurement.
{"formula": "BaPtSb", "space_group": "P-6m2", "property": "pair of antisites", "of": {"defect": "Pt and Sb on each other's sites", "charge": 0}, "method": {"name": "r²SCAN+rVV10 supercell, relaxed in a fixed cell", "program": "dft", "known_error": "It wasn't checked against measurement; in our tests larger cells changed it by up to 0.52 eV, and may change it by more where the two atoms aren't neighbours or leave their sites."}, "notes": ["Two nearby atoms of unlike elements, from among Ba, Pt and Sb, were exchanged in a supercell of 54 atoms that repeats every 9.8 Å, and all atoms were relaxed in the fixed cell.", "The values leave out spin–orbit coupling."], "caution": "The crystal's structure or ground state is in some doubt; see the notes after the results.", "structure": {"cell": {"a": 4.554, "c": 4.896}, "sites": [["Ba", "1a", 0, 0, 0], ["Pt", "1d", "1/3", "2/3", 0.5], ["Sb", "1f", "2/3", "1/3", 0.5]], "relaxed_in": "r²SCAN+rVV10", "starting_structure": "a calculated one from the Materials Project"}, "values": {"energy_to_exchange_two_nearby_atoms_eV": 1.37}, "ground_state": {"method": "r²SCAN+rVV10", "program": "dft", "energy_above_hull_meV_per_atom": 0, "magnetic_order": "none"}, "notes_on_the_results": {"notes": ["The cheapest pair that stays exchanged is Pt–Sb (2.63 Å), whose exchange takes 1.37 eV.", "The mean distance to the atoms that were nearest to each site goes from 2.63 to 2.79 Å with Sb on Pt's site (2 Sb and 1 Pt, which end at 2.57 to 2.90 Å) and from 2.63 to 2.57 Å with Pt on Sb's site (1 Sb and 2 Pt).", "The final run's finer k-points raised the swap's energy by 0.44 eV, which is included. A learned potential (PET-OMat) gave DFT its first guesses, and found no other low minimum by pushing the atoms around this pair, leaving aside any in which it goes back. Also relaxed: Ba–Pt (5.80 Å) from a pushed guess, 2.42 eV higher; Ba–Pt (5.80 Å) from its first guess, 2.55 eV higher. Part of that comparison is only on the relaxation's coarser k-points. Ba–Pt (3.59 Å) doesn't count, since on relaxing one of the two atoms goes back to its own site. A further pair was relaxed only with that potential, which puts Ba–Sb (3.59 Å) higher, though it can misrank them.", "The remaining notes are on the crystal's structure and ground state.", "Only estimates put some other structures of this formula higher, so one may still be lower. They rest partly on a stored DFT result in the DFT code's r²SCAN, shifted by a fit to the scale of the DFT code's r²SCAN+rVV10, and partly on a structure that a learned potential relaxed, and DFT didn't."]}, "run_times": {"this_property": ["The learned potential PET-OMat, relaxations of a supercell with an antisite pair, 2 runs (54 atoms): 45 s (3 defect positions) and 50 s (1 defect position) on 16 vCPUs (AMD EPYC).", "r²SCAN+rVV10 relaxation in a fixed cell, 6 runs (54 atoms, 12 k-points): from 56 s (5 steps) to 3.4 min (21 steps) on 16 vCPUs (AMD EPYC), summing to 9.3 min.", "r²SCAN+rVV10 single point, 10 runs (54 atoms): from 60 s (12 k-points, spin-polarised) to 5.0 min (150 k-points) on 16 vCPUs, summing to 20 min.", "r²SCAN+rVV10 single point, 2 runs (3 atoms): 9 s (6×6×6 k-mesh) and 26 s (2,700 k-points) on 4 vCPUs (AMD EPYC).", "Together these used 8.2 vCPU-hours.", "Its runs, timed or not, include those on the perfect crystal."]}}